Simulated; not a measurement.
{"material": "amorphous SiO₂/largely crystalline HfO₂ with an oxide layer of 75% Ta and 25% Gd", "family": "dipole layers between amorphous silica and largely crystalline hafnia", "design": {"dopant": "Gd", "codopant": "Ta", "share": 75}, "added_cations_1e14_per_cm2": {"Gd": 1.81, "Ta": 5.44}, "method": "Learned potentials made this structure. NEP89 quenched the two films, and PET-MAD relaxed them, and then, with every mass set to 25 u, melted the middle of the stack at 5000 K, held it at 3200 K for 4.5 ps, cooled it to 1400 K in 9 ps and then to 100 K, and relaxed it. r²SCAN in VASP at 420 eV (PAW, Γ point, dipole correction) then relaxed it for up to 12 steps, towards 0.12 eV/Å. Atoms tagged 0 stayed where the potentials put them, and those tagged 2 moved as one body. A threshold shift is the vacuum step of a blank, which is the same stack with a layer of HfO₂, less this stack's. The learned potential is poor for open 4f shells, so it melted Y in place of Gd, and only the DFT relaxation tells the two apart. There Gd is trivalent, with its 4f electrons held in the core, so their levels are left out of the gap. Our DFT code has no PAW file of Eu, Gd or Yb with 4f in the core, so VASP calculated these cells. The undoped ones are our DFT code's.", "check_against_measurements": "This method missed its check: for six elements, differences between mean shifts were 0.32 V off, where 0.25 was allowed and predicting no change gives 0.44. That supports a large change's direction, and not its size. The other quantities are unchecked. Measured with Gd alone, in other stacks: about −0.35 V from a cap of unknown dose, though +0.11 V without the gate's silicon overlayer (Caraveo-Frescas et al., Applied Physics Letters, 2012).", "limits": "There is no silicon channel, gate metal or fixed charge, and the layer was put at the interface by hand. The potentials have no explicit long-range electrostatics. PET-MAD's energies favour large dipoles more than r²SCAN's do, so it probably exaggerates differences between layers. The slab's free faces can set its gap. The melt's height is fixed by an assumed volume for each oxide, which the added thickness mostly repeats.", "note": "This is one small glass. Its step scatters from glass to glass by 0.6 to 1.2 V, depending on the layer, so only the mean of many is a prediction. A state's shares are of its weight inside VASP's PAW spheres, and another division would give other shares.", "zero_of_the_shifts": "The blank only adds HfO₂ to HfO₂, which should shift nothing, yet its vacuum step lies 0.26 ± 0.05 V from that of the stack with no layer, for an unknown cause. So the zero of these shifts is unsure by about that much, and those from the blank were mostly more negative than the measured ones. This layer's mean shift is negative from the blank and positive from the stack with no layer, so the calculation doesn't show which way it moves a threshold.", "threshold_shift_of_all_cells_V": {"mean": -0.2, "standard_error": 0.069, "cells": 125, "mean_from_the_stack_with_no_layer": 0.067}, "r2SCAN": {"vacuum_step_hafnia_less_silica_eV": -2.171, "slab_gap_eV": 3.055, "highest_filled_state_shares": {"Si": 0.0, "O": 0.95, "Hf": 0.01, "Ta": 0.01, "Gd": 0.02}, "lowest_empty_state_shares": {"Si": 0.0, "O": 0.15, "Hf": 0.84, "Ta": 0.01, "Gd": 0.0}, "threshold_shift_V": 1.01, "largest_force_left_eV_per_angstrom": 0.098, "dopants": {"Gd": {"effective_coordination_number": 4.94, "oxygen_bond_angstrom": 2.306, "share_of_its_oxygens_on_Si": 0.18, "share_of_its_oxygens_on_Hf": 0.73}, "Ta": {"effective_coordination_number": 5.19, "oxygen_bond_angstrom": 1.953, "share_of_its_oxygens_on_Si": 0.13, "share_of_its_oxygens_on_Hf": 0.81}}, "Si_O_Si_bridges": 44, "oxygens_on_one_Si": 8, "O_O_bonds": 0}, "structure_from_the_learned_potentials": {"cell_angstrom": [10.5, 10.5, 30.0], "elements": "Si Si O O Si O Si O Si Si O O O O O O Si O O Si O O Si O O O O O Si O O O O Si O O Si Si O O Si O Si Si O O Si Si O O O O O O Si O O O O O O O Si O O Si O Si Si O O Si O O O O O O Hf O Hf O O O Hf O O O O O O O Hf O O Hf O O O Hf O Hf Hf Hf Hf O Hf O Hf Hf O Hf O O O O O Hf O O Hf Hf O O Hf Hf O O O O O O O O O Hf Hf O O O Hf O Hf Hf Ta Ta Ta O Gd O O Ta O O O O O O O O O O O O Gd Ta O O Ta O", "tags": "01010000111000011101111001001111111001100001110001010110001110011110111022211112211121111122122211112122122121122121211221212111121112221121111211111111111111111111111111", "positions_angstrom": [[4.026, 0.804, 6.182], [7.476, 2.546, 15.061], [7.85, 9.579, 5.336], [7.962, 6.286, 9.764], [6.425, 9.243, 6.093], [7.815, 1.216, 8.55], [9.622, 6.257, 6.011], [5.628, 2.714, 8.829], [5.004, 7.627, 11.083], [2.842, 2.312, 10.687], [1.616, 5.427, 12.075], [0.784, 2.546, 5.491], [5.471, 4.987, 5.542], [0.204, 5.222, 5.31], [9.85, 6.064, 7.63], [5.679, 7.668, 9.595], [7.038, 2.287, 9.535], [1.807, 9.935, 9.587], [6.724, 6.075, 7.603], [6.483, 6.344, 9.144], [10.123, 4.776, 9.842], [3.648, 3.696, 10.368], [8.617, 4.944, 10.414], [9.876, 7.841, 5.664], [8.093, 5.905, 5.501], [4.699, 9.155, 11.466], [2.8, 4.302, 5.43], [1.184, 4.244, 7.504], [7.678, 6.745, 12.553], [7.902, 3.62, 9.823], [1.713, 6.002, 9.317], [2.278, 2.014, 9.193], [9.075, 2.25, 12.332], [4.672, 3.989, 9.145], [5.589, 5.154, 9.756], [3.598, 0.368, 7.715], [8.024, 10.09, 8.459], [2.036, 6.442, 10.868], [6.131, 6.958, 12.062], [4.524, 2.376, 6.026], [1.084, 0.961, 5.794], [5.212, 10.276, 5.709], [9.383, 9.387, 5.906], [8.75, 9.44, 11.47], [8.356, 5.326, 12.012], [3.936, 1.165, 11.136], [1.238, 4.073, 5.892], [2.177, 0.593, 8.504], [4.113, 4.438, 7.683], [4.358, 0.12, 13.604], [6.049, 7.687, 5.695], [3.612, 6.8, 11.073], [2.629, 0.649, 5.313], [8.221, 9.505, 9.942], [7.66, 1.519, 12.356], [6.734, 9.429, 7.696], [9.28, 9.691, 7.511], [1.032, 0.646, 7.382], [6.772, 1.668, 11.008], [1.62, 2.268, 11.666], [1.177, 7.816, 11.034], [10.432, 10.447, 5.212], [4.257, 4.004, 6.125], [5.851, 6.843, 16.741], [7.644, 6.901, 14.189], [1.275, 9.406, 11.026], [10.308, 9.997, 11.458], [0.467, 5.274, 8.524], [3.865, 10.375, 12.11], [8.644, 7.942, 12.022], [2.26, 9.947, 12.21], [6.55, 6.152, 6.008], [5.433, 9.822, 23.976], [7.898, 8.402, 22.633], [2.883, 9.945, 24.089], [7.432, 10.402, 20.502], [5.608, 1.722, 18.952], [0.056, 1.023, 21.993], [9.154, 0.115, 16.239], [10.406, 9.973, 24.132], [9.734, 1.398, 23.779], [10.298, 9.434, 19.462], [0.257, 8.265, 22.162], [10.066, 4.107, 18.389], [9.501, 4.736, 23.646], [2.689, 8.604, 18.467], [7.296, 9.812, 16.346], [8.393, 6.414, 17.143], [5.345, 4.542, 19.115], [7.473, 6.002, 20.472], [2.994, 6.603, 24.016], [7.922, 4.55, 22.462], [2.833, 3.036, 15.636], [0.498, 3.062, 23.925], [8.367, 6.428, 24.107], [6.654, 10.007, 22.406], [10.443, 5.109, 21.922], [2.445, 10.128, 20.533], [5.157, 5.287, 21.884], [9.076, 4.666, 16.565], [5.462, 1.346, 22.17], [3.694, 8.358, 20.205], [4.138, 8.285, 23.527], [1.827, 3.058, 22.4], [0.692, 8.572, 15.333], [2.65, 8.312, 22.113], [1.539, 10.008, 22.482], [1.305, 2.997, 16.783], [4.189, 1.098, 23.78], [9.143, 0.914, 20.086], [2.598, 6.536, 20.492], [9.56, 8.077, 23.684], [0.307, 6.488, 23.988], [5.263, 8.32, 21.828], [2.728, 4.85, 22.172], [8.677, 2.769, 20.479], [5.715, 1.789, 24.788], [4.005, 1.205, 20.266], [0.8, 7.247, 17.05], [8.585, 3.008, 24.488], [6.864, 6.377, 22.589], [9.138, 4.743, 20.33], [7.973, 0.918, 23.058], [8.387, 0.65, 18.173], [4.257, 4.986, 23.681], [6.642, 6.266, 18.579], [10.264, 4.996, 15.024], [4.941, 9.934, 19.791], [4.939, 10.029, 17.131], [3.414, 3.062, 23.85], [1.066, 3.34, 20.587], [0.256, 1.474, 18.938], [4.716, 6.843, 19.24], [5.486, 6.814, 23.963], [2.668, 1.194, 22.258], [1.621, 6.512, 22.418], [6.58, 10.126, 18.42], [2.716, 1.579, 18.766], [5.946, 4.341, 24.467], [7.434, 4.264, 17.995], [1.474, 10.289, 18.662], [4.444, 3.69, 16.714], [9.706, 7.832, 18.234], [6.775, 2.855, 23.548], [3.829, 5.002, 20.223], [4.179, 9.934, 15.44], [5.872, 3.137, 17.749], [7.644, 4.122, 15.292], [2.938, 6.76, 17.212], [2.631, 4.659, 18.677], [9.911, 6.443, 19.516], [1.304, 5.324, 14.002], [6.823, 2.023, 13.68], [2.802, 8.652, 15.64], [2.668, 5.354, 15.324], [7.917, 10.395, 12.473], [0.495, 10.031, 16.964], [1.644, 3.305, 14.051], [8.968, 1.912, 15.332], [7.431, 8.259, 18.56], [0.922, 7.187, 13.977], [10.458, 10.266, 14.517], [5.619, 8.66, 14.855], [3.219, 1.11, 15.666], [0.369, 1.556, 13.178], [7.083, 7.899, 15.725], [6.561, 2.045, 16.332], [9.203, 8.464, 16.018], [1.246, 3.15, 18.696], [3.758, 3.159, 20.748]]}, "structure_after_r2SCAN": {"cell_angstrom": [10.5, 10.5, 30.0], "elements": "Si Si O O Si O Si O Si Si O O O O O O Si O O Si O O Si O O O O O Si O O O O Si O O Si Si O O Si O Si Si O O Si Si O O O O O O Si O O O O O O O Si O O Si O Si Si O O Si O O O O O O Hf O Hf O O O Hf O O O O O O O Hf O O Hf O O O Hf O Hf Hf Hf Hf O Hf O Hf Hf O Hf O O O O O Hf O O Hf Hf O O Hf Hf O O O O O O O O O Hf Hf O O O Hf O Hf Hf Ta Ta Ta O Gd O O Ta O O O O O O O O O O O O Gd Ta O O Ta O", "tags": "01010000111000011101111001001111111001100001110001010110001110011110111022211112211121111122122211112122122121122121211221212111121112221121111211111111111111111111111111", "positions_angstrom": [[4.026, 0.804, 6.182], [7.571, 2.577, 14.999], [7.85, 9.579, 5.336], [7.977, 6.285, 9.77], [6.425, 9.243, 6.093], [7.815, 1.216, 8.55], [9.622, 6.257, 6.011], [5.628, 2.714, 8.829], [5.033, 7.673, 11.04], [2.83, 2.356, 10.651], [1.669, 5.453, 12.024], [0.784, 2.546, 5.491], [5.471, 4.987, 5.542], [0.204, 5.222, 5.31], [9.85, 6.064, 7.63], [5.715, 7.688, 9.564], [7.038, 2.286, 9.518], [1.835, 9.942, 9.591], [6.724, 6.075, 7.603], [6.502, 6.348, 9.138], [10.139, 4.77, 9.849], [3.639, 3.734, 10.346], [8.627, 4.931, 10.406], [9.876, 7.841, 5.664], [8.093, 5.905, 5.501], [4.732, 9.206, 11.406], [2.8, 4.302, 5.43], [1.184, 4.244, 7.504], [7.698, 6.764, 12.513], [7.908, 3.616, 9.804], [1.717, 6.028, 9.287], [2.263, 2.029, 9.17], [9.063, 2.302, 12.228], [4.685, 4.003, 9.137], [5.6, 5.165, 9.758], [3.598, 0.368, 7.715], [8.024, 10.09, 8.459], [2.068, 6.48, 10.82], [6.152, 7.003, 12.037], [4.524, 2.376, 6.026], [1.084, 0.961, 5.794], [5.212, 10.276, 5.709], [9.383, 9.387, 5.906], [8.78, 9.457, 11.458], [8.357, 5.33, 12.004], [3.93, 1.218, 11.103], [1.238, 4.073, 5.892], [2.177, 0.593, 8.504], [4.113, 4.438, 7.683], [4.445, 0.173, 13.533], [6.049, 7.687, 5.695], [3.636, 6.856, 11.017], [2.629, 0.649, 5.313], [8.225, 9.516, 9.947], [7.668, 1.538, 12.309], [6.734, 9.429, 7.696], [9.28, 9.691, 7.511], [1.032, 0.646, 7.382], [6.752, 1.658, 10.986], [1.611, 2.311, 11.632], [1.193, 7.837, 11.024], [10.432, 10.447, 5.212], [4.257, 4.004, 6.125], [5.868, 6.884, 16.682], [7.682, 6.918, 14.154], [1.303, 9.424, 11.026], [10.335, 10.019, 11.444], [0.467, 5.274, 8.524], [3.899, 10.419, 12.055], [8.684, 7.958, 12.011], [2.302, 9.968, 12.198], [6.55, 6.152, 6.008], [5.474, 9.87, 23.842], [7.94, 8.451, 22.499], [2.924, 9.994, 23.955], [7.502, 10.459, 20.396], [5.668, 1.786, 18.879], [0.101, 1.074, 21.871], [9.215, 0.136, 16.143], [10.447, 10.021, 23.998], [9.776, 1.447, 23.645], [10.37, 9.485, 19.372], [0.307, 8.308, 22.047], [10.131, 4.144, 18.267], [9.542, 4.784, 23.512], [2.776, 8.685, 18.365], [7.36, 9.864, 16.25], [8.417, 6.503, 17.051], [5.413, 4.603, 19.026], [7.513, 6.086, 20.383], [3.035, 6.651, 23.883], [7.964, 4.599, 22.328], [2.944, 3.111, 15.54], [0.539, 3.11, 23.792], [8.408, 6.477, 23.973], [6.695, 10.055, 22.272], [10.468, 5.169, 21.796], [2.499, 10.173, 20.424], [5.21, 5.321, 21.774], [9.131, 4.763, 16.504], [5.503, 1.395, 22.036], [3.749, 8.422, 20.099], [4.179, 8.333, 23.393], [1.868, 3.106, 22.266], [0.783, 8.613, 15.286], [2.691, 8.36, 21.979], [1.58, 10.057, 22.349], [1.418, 3.04, 16.68], [4.23, 1.147, 23.646], [9.215, 0.945, 19.969], [2.642, 6.601, 20.376], [9.601, 8.126, 23.55], [0.348, 6.536, 23.854], [5.306, 8.36, 21.711], [2.769, 4.898, 22.038], [8.752, 2.807, 20.349], [5.756, 1.837, 24.654], [4.071, 1.267, 20.15], [0.885, 7.316, 16.996], [8.626, 3.056, 24.354], [6.905, 6.425, 22.455], [9.168, 4.787, 20.206], [8.014, 0.967, 22.924], [8.464, 0.682, 18.08], [4.298, 5.034, 23.547], [6.691, 6.337, 18.5], [10.327, 5.046, 14.976], [5.016, 9.99, 19.723], [5.014, 10.094, 17.075], [3.455, 3.111, 23.716], [1.114, 3.416, 20.478], [0.326, 1.51, 18.838], [4.752, 6.894, 19.137], [5.527, 6.863, 23.83], [2.709, 1.242, 22.124], [1.662, 6.561, 22.285], [6.648, 10.189, 18.335], [2.78, 1.618, 18.672], [5.987, 4.39, 24.334], [7.535, 4.363, 17.967], [1.55, 10.338, 18.561], [4.569, 3.744, 16.615], [9.784, 7.891, 18.138], [6.816, 2.904, 23.414], [3.869, 5.054, 20.105], [4.268, 9.998, 15.36], [5.981, 3.203, 17.679], [7.724, 4.153, 15.256], [3.118, 6.82, 17.104], [2.696, 4.694, 18.57], [9.922, 6.464, 19.38], [1.376, 5.363, 13.942], [6.862, 2.065, 13.644], [2.879, 8.72, 15.554], [2.763, 5.39, 15.256], [7.965, 10.425, 12.474], [0.549, 10.072, 16.892], [1.732, 3.363, 13.994], [9.066, 1.922, 15.193], [7.465, 8.323, 18.473], [1.034, 7.235, 13.943], [10.493, 10.259, 14.462], [5.68, 8.702, 14.802], [3.331, 1.194, 15.591], [0.348, 1.622, 13.157], [7.152, 7.936, 15.679], [6.713, 2.066, 16.308], [9.275, 8.503, 15.978], [1.303, 3.181, 18.579], [3.802, 3.203, 20.652]]}, "run_times": ["melt and quench of 2 cells with the learned potential PET-MAD, 64 runs (170 atoms): 2,797 to 6,468 s each on 4 vCPUs (AMD EPYC, Intel Xeon).", "r²SCAN relaxation in VASP, 127 runs (170 atoms): 1,144 to 11,300 s each on 16 vCPUs (AMD EPYC, Intel Xeon).", "HSE06 single point in VASP, 4 runs (170 atoms): 1,618 to 2,633 s each on 16 vCPUs (AMD EPYC)."]}